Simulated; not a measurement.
{"film": "amorphous In–Ga–Zn oxide (In:Ga:Zn = 2:3:1)", "defect": "none", "method": "Plane-wave PAW DFT in VASP 6.6.1, with the potentials In_d, Ga_d_GW, Zn, O and H, at 450 eV, in a periodic amorphous cell of about 72 metal atoms, made self-consistent at the one k-point (¼, ¼, ¼). Each run begins with a rough one in PBEsol, which in a charged cell gives a BRMIX warning, as it starts from neutral atoms. Every run is a single point at a structure that r²SCAN relaxed in our DFT code, in a cell that a learned potential had quenched. The O K edge is the absorption of X-rays by one O's 1s electron, in the dipole approximation, as the mean of three polarisations. The cell is made self-consistent, without spin, with a whole 1s electron or half of one taken from that O and from the cell, in the meta-GGA r²SCAN or LAK. With that density held, the empty levels are found at four special k-points. A line's energy is its level, plus the cost in total energy of the whole hole in the same functional, plus one constant for each method, which puts crystalline ZnO's highest peak at 537.6 eV, the median of seven published spectra, which span 1.1 eV. Lines are Gaussians, 1 eV wide at half height, and there are no vibrations or excitations of a second electron. Everything is for 528 to 548 eV. The edge is where the cross-section first reaches 0.25 Mb, the mean energy is weighted by it, and a peak is a maximum that stands out by 3% of the highest. An initial-state shift is the depth of r²SCAN's 1s level with no hole, less the mean in the perfect cell. The O were drawn at random. In, Ga and Zn count as bonded to O within 2.65, 2.35 and 2.5 Å, and to H within 2.45, 2.2 and 2.25, and H to O within 1.3.", "film's_making": "The film is modelled by 8 cubic, periodic and stoichiometric cells of 174 atoms, with no surface and no hydrogen of their own. A learned potential cooled each from a melt, at 10 K/ps from 1,900 to 700 K, at no pressure. r²SCAN relaxed the cells to zero pressure, though a cube keeps a shear stress of about 1 GPa, and aged them: it put a vacancy (neutral, and +2) or a proton at each O, or a hydride beside each metal atom, relaxed, undid that and relaxed again, and kept any form that was over 0.04 eV lower with no O–O or metal–metal bond. A wider search can still find lower ones. A sputtered or ALD film isn't made so, and its structure may differ.", "known_errors": "At three sites in r²SCAN with a whole hole, a 3×3×3 mesh in place of the four k-points changed the cross-section by 1% on average, and moved the edge and peaks by at most 0.1 eV, though a faint peak can come or go. No larger cell was tried, and no second code has repeated a spectrum.", "lab_check": "Six measured peaks of crystalline β-Ga₂O₃, In₂O₃ and Mg(OH)₂ were compared with our nearest ones. On the scale that we had fixed beforehand, from the highest peaks of ZnO and MgO, r²SCAN's with a whole hole were 1.0 eV off on average, or 30% of the peaks' spacing, which misses our bar of 15%. That matched different peaks of MgO, so after seeing the spectra we set the scale here on ZnO alone. On it the miss is 0.5 eV (15%) with a whole hole in either functional, which is no fresh test. Half a hole does as well on the oxides, but gives no separate first peak in the hydroxide. The heights weren't checked, and we found no measured spectrum of a film like these or of a defect.", "series": "O K edges: perfect cells of amorphous In–Ga–Zn oxide (In:Ga:Zn = 2:3:1)", "cell": {"name": "cell 7", "atoms": "In24 Ga36 Zn12 O102", "side_Å": 12.98, "film's_density_g/cm³": 5.81}, "atoms": [{"O": "atom 171", "neighbours_(and_how_many_O_each_metal_has)": "Ga at 1.83 Å (4 O), Ga at 1.88 Å (4 O), In at 2.12 Å (5 O)", "initial-state_shift_in_r²SCAN_eV": 0.1, "cross-section_in_Mb_at_every_0.5_eV_from_528_eV": {"r²SCAN, whole hole": "0.00 0.00 0.00 0.00 0.00 0.00 0.01 0.02 0.07 0.17 0.38 0.70 1.02 1.08 0.82 0.66 0.77 1.10 1.42 1.33 0.99 0.72 0.69 0.68 0.56 0.45 0.40 0.36 0.31 0.26 0.24 0.25 0.27 0.28 0.27 0.27 0.32 0.38 0.41 0.43 0.44"}, "peaks_in_eV_(and_Mb)": {"r²SCAN, whole hole": "534.3 (1.10), 537.1 (1.43)", "r²SCAN, half a hole": "534.3 (0.93), 537.4 (1.59)", "LAK, whole hole": "534.3 (1.06), 537.1 (1.39)"}, "edge_eV": {"r²SCAN, whole hole": 532.72, "r²SCAN, half a hole": 532.81, "LAK, whole hole": 532.7}, "mean_energy_eV": {"r²SCAN, whole hole": 538.61, "r²SCAN, half a hole": 539.06, "LAK, whole hole": 538.59}}, {"O": "atom 172", "neighbours_(and_how_many_O_each_metal_has)": "Ga at 1.92 Å (4 O), Ga at 2.15 Å (5 O), In at 2.17 Å (5 O), In at 2.26 Å (6 O)", "initial-state_shift_in_r²SCAN_eV": 0.59, "cross-section_in_Mb_at_every_0.5_eV_from_528_eV": {"r²SCAN, whole hole": "0.00 0.00 0.00 0.00 0.00 0.00 0.02 0.06 0.21 0.54 0.88 1.03 0.97 0.88 0.82 0.81 0.83 0.78 0.71 0.73 0.75 0.68 0.59 0.54 0.53 0.48 0.46 0.50 0.50 0.45 0.39 0.33 0.35 0.38 0.37 0.37 0.40 0.43 0.38 0.35 0.36"}, "peaks_in_eV_(and_Mb)": {"r²SCAN, whole hole": "533.5 (1.03), 537.9 (0.76), 541.8 (0.51), 546.4 (0.43)", "r²SCAN, half a hole": "533.4 (1.03), 536.1 (0.93), 537.7 (1.01), 546.1 (0.50)", "LAK, whole hole": "533.5 (0.99), 537.8 (0.72), 541.8 (0.49), 546.4 (0.42)"}, "edge_eV": {"r²SCAN, whole hole": 532.09, "r²SCAN, half a hole": 531.92, "LAK, whole hole": 532.02}, "mean_energy_eV": {"r²SCAN, whole hole": 538.6, "r²SCAN, half a hole": 538.8, "LAK, whole hole": 538.59}}, {"O": "atom 107", "neighbours_(and_how_many_O_each_metal_has)": "In at 2.08 Å (6 O), In at 2.09 Å (6 O), In at 2.14 Å (6 O)", "initial-state_shift_in_r²SCAN_eV": -0.41, "cross-section_in_Mb_at_every_0.5_eV_from_528_eV": {"r²SCAN, whole hole": "0.00 0.00 0.00 0.00 0.00 0.02 0.09 0.21 0.43 0.82 1.24 1.29 0.90 0.55 0.43 0.42 0.47 0.53 0.59 0.66 0.72 0.76 0.72 0.61 0.57 0.57 0.56 0.47 0.34 0.27 0.27 0.30 0.32 0.33 0.35 0.38 0.41 0.43 0.43 0.43 0.42"}, "peaks_in_eV_(and_Mb)": {"r²SCAN, whole hole": "533.3 (1.34), 538.5 (0.76)", "r²SCAN, half a hole": "533.4 (1.46), 538.3 (0.91)", "LAK, whole hole": "533.3 (1.31), 538.5 (0.74)"}, "edge_eV": {"r²SCAN, whole hole": 531.61, "r²SCAN, half a hole": 531.62, "LAK, whole hole": 531.59}, "mean_energy_eV": {"r²SCAN, whole hole": 538.45, "r²SCAN, half a hole": 538.54, "LAK, whole hole": 538.44}}, {"O": "atom 92", "neighbours_(and_how_many_O_each_metal_has)": "Ga at 1.84 Å (4 O), Ga at 2.06 Å (5 O), In at 2.08 Å (4 O)", "initial-state_shift_in_r²SCAN_eV": -0.14, "cross-section_in_Mb_at_every_0.5_eV_from_528_eV": {"r²SCAN, whole hole": "0.00 0.00 0.00 0.00 0.00 0.01 0.06 0.15 0.29 0.52 0.79 0.94 0.93 0.83 0.73 0.67 0.67 0.78 0.92 0.88 0.76 0.67 0.63 0.64 0.59 0.53 0.47 0.38 0.30 0.29 0.28 0.31 0.36 0.38 0.35 0.36 0.45 0.51 0.49 0.47 0.47"}, "peaks_in_eV_(and_Mb)": {"r²SCAN, whole hole": "533.7 (0.95), 537.1 (0.93), 544.3 (0.38), 546.5 (0.51)", "r²SCAN, half a hole": "534.2 (0.98), 537.0 (1.00), 543.9 (0.42), 546.2 (0.56)", "LAK, whole hole": "533.6 (0.91), 537.1 (0.88), 546.5 (0.50)"}, "edge_eV": {"r²SCAN, whole hole": 531.87, "r²SCAN, half a hole": 531.83, "LAK, whole hole": 531.81}, "mean_energy_eV": {"r²SCAN, whole hole": 538.72, "r²SCAN, half a hole": 538.98, "LAK, whole hole": 538.69}}, {"O": "atom 117", "neighbours_(and_how_many_O_each_metal_has)": "Ga at 1.87 Å (4 O), In at 2.20 Å (6 O), Zn at 2.22 Å (5 O), In at 2.24 Å (6 O)", "initial-state_shift_in_r²SCAN_eV": -0.01, "cross-section_in_Mb_at_every_0.5_eV_from_528_eV": {"r²SCAN, whole hole": "0.00 0.00 0.00 0.00 0.00 0.01 0.02 0.08 0.24 0.60 0.97 1.04 0.90 0.88 0.94 0.90 0.73 0.64 0.69 0.66 0.62 0.61 0.68 0.79 0.77 0.73 0.62 0.48 0.42 0.35 0.27 0.25 0.27 0.31 0.34 0.35 0.33 0.29 0.26 0.28 0.29"}, "peaks_in_eV_(and_Mb)": {"r²SCAN, whole hole": "533.3 (1.06), 535.1 (0.95), 537.1 (0.70), 539.6 (0.80), 545.4 (0.35)", "r²SCAN, half a hole": "533.6 (0.99), 535.3 (1.07), 540.2 (1.00), 545.1 (0.42)", "LAK, whole hole": "533.2 (1.04), 535.0 (0.90), 537.0 (0.66), 539.5 (0.77), 545.2 (0.34)"}, "edge_eV": {"r²SCAN, whole hole": 532.02, "r²SCAN, half a hole": 531.95, "LAK, whole hole": 531.97}, "mean_energy_eV": {"r²SCAN, whole hole": 538.28, "r²SCAN, half a hole": 538.59, "LAK, whole hole": 538.26}}, {"O": "atom 99", "neighbours_(and_how_many_O_each_metal_has)": "Ga at 1.80 Å (4 O), Ga at 1.89 Å (4 O), Zn at 2.14 Å (5 O)", "initial-state_shift_in_r²SCAN_eV": -0.56, "cross-section_in_Mb_at_every_0.5_eV_from_528_eV": {"r²SCAN, whole hole": "0.00 0.00 0.00 0.00 0.00 0.02 0.05 0.11 0.21 0.36 0.52 0.75 1.10 1.28 1.04 0.76 0.64 0.66 0.81 0.98 0.87 0.65 0.60 0.61 0.57 0.53 0.49 0.45 0.44 0.44 0.42 0.37 0.35 0.36 0.39 0.38 0.33 0.30 0.31 0.34 0.37"}, "peaks_in_eV_(and_Mb)": {"r²SCAN, whole hole": "534.4 (1.28), 537.6 (0.99), 545.2 (0.40)", "r²SCAN, half a hole": "534.6 (1.17), 537.5 (1.13), 544.7 (0.50)", "LAK, whole hole": "534.4 (1.23), 537.5 (0.94), 545.2 (0.39)"}, "edge_eV": {"r²SCAN, whole hole": 532.14, "r²SCAN, half a hole": 532.27, "LAK, whole hole": 532.14}, "mean_energy_eV": {"r²SCAN, whole hole": 538.57, "r²SCAN, half a hole": 538.97, "LAK, whole hole": 538.57}}, {"O": "atom 80", "neighbours_(and_how_many_O_each_metal_has)": "Ga at 1.83 Å (4 O), Ga at 1.92 Å (4 O), In at 2.36 Å (6 O), Zn at 2.42 Å (5 O)", "initial-state_shift_in_r²SCAN_eV": 0.38, "cross-section_in_Mb_at_every_0.5_eV_from_528_eV": {"r²SCAN, whole hole": "0.00 0.00 0.00 0.00 0.00 0.00 0.01 0.03 0.11 0.26 0.45 0.81 1.17 1.22 1.16 1.01 1.01 1.26 1.17 0.85 0.64 0.54 0.47 0.42 0.42 0.47 0.50 0.44 0.37 0.33 0.29 0.25 0.25 0.26 0.26 0.27 0.27 0.29 0.29 0.29 0.29"}, "peaks_in_eV_(and_Mb)": {"r²SCAN, whole hole": "534.3 (1.23), 536.6 (1.29), 540.9 (0.50)", "r²SCAN, half a hole": "534.8 (1.14), 536.8 (1.60), 540.6 (0.66)", "LAK, whole hole": "534.3 (1.21), 536.6 (1.26), 540.9 (0.48)"}, "edge_eV": {"r²SCAN, whole hole": 532.48, "r²SCAN, half a hole": 532.72, "LAK, whole hole": 532.44}, "mean_energy_eV": {"r²SCAN, whole hole": 538.12, "r²SCAN, half a hole": 538.49, "LAK, whole hole": 538.1}}, {"O": "atom 72", "neighbours_(and_how_many_O_each_metal_has)": "Ga at 1.83 Å (4 O), Zn at 1.92 Å (4 O), In at 2.09 Å (6 O)", "initial-state_shift_in_r²SCAN_eV": -0.15, "cross-section_in_Mb_at_every_0.5_eV_from_528_eV": {"r²SCAN, whole hole": "0.00 0.00 0.00 0.00 0.00 0.01 0.03 0.10 0.19 0.35 0.61 0.84 0.91 0.88 0.89 0.88 0.86 0.93 0.91 0.80 0.73 0.69 0.70 0.68 0.63 0.57 0.47 0.37 0.34 0.35 0.35 0.34 0.34 0.33 0.31 0.32 0.34 0.34 0.34 0.33 0.33"}, "peaks_in_eV_(and_Mb)": {"r²SCAN, whole hole": "534.0 (0.91), 536.6 (0.94)", "r²SCAN, half a hole": "537.1 (1.07)", "LAK, whole hole": "534.0 (0.91), 536.6 (0.94)"}, "edge_eV": {"r²SCAN, whole hole": 532.22, "r²SCAN, half a hole": 532.12, "LAK, whole hole": 532.16}, "mean_energy_eV": {"r²SCAN, whole hole": 538.52, "r²SCAN, half a hole": 538.88, "LAK, whole hole": 538.46}}], "mean_spectrum_of_those_atoms": {"cross-section_in_Mb_at_every_0.5_eV_from_528_eV": {"r²SCAN, whole hole": "0.00 0.00 0.00 0.00 0.00 0.01 0.03 0.09 0.22 0.45 0.73 0.92 0.99 0.95 0.86 0.77 0.75 0.84 0.90 0.86 0.76 0.66 0.63 0.62 0.58 0.54 0.49 0.43 0.38 0.34 0.32 0.30 0.31 0.33 0.33 0.34 0.35 0.37 0.37 0.36 0.37", "r²SCAN, half a hole": "0.00 0.00 0.00 0.00 0.01 0.02 0.06 0.12 0.23 0.41 0.64 0.83 0.91 0.93 0.88 0.82 0.84 0.96 1.06 1.06 0.97 0.89 0.86 0.83 0.78 0.73 0.65 0.56 0.49 0.44 0.39 0.38 0.39 0.39 0.39 0.40 0.41 0.41 0.41 0.41 0.41", "LAK, whole hole": "0.00 0.00 0.00 0.00 0.00 0.01 0.04 0.10 0.24 0.47 0.73 0.91 0.96 0.93 0.84 0.75 0.74 0.82 0.87 0.82 0.72 0.63 0.60 0.60 0.56 0.52 0.48 0.42 0.37 0.34 0.31 0.30 0.31 0.33 0.33 0.34 0.35 0.36 0.36 0.36 0.37"}, "peaks_in_eV_(and_Mb)": {"r²SCAN, whole hole": "534.0 (0.99), 537.0 (0.90)", "r²SCAN, half a hole": "534.4 (0.93), 537.2 (1.08)", "LAK, whole hole": "534.0 (0.96), 536.9 (0.87)"}, "edge_eV": {"r²SCAN, whole hole": 532.08, "r²SCAN, half a hole": 532.06, "LAK, whole hole": 532.04}, "mean_energy_eV": {"r²SCAN, whole hole": 538.49, "r²SCAN, half a hole": 538.79, "LAK, whole hole": 538.47}}, "run_times": ["r²SCAN ground state, with core levels and field gradients, in VASP (174 atoms): 748 s on 16 vCPUs (AMD EPYC).", "r²SCAN single point with a core hole, and its absorption at that density, in VASP, 8 runs (174 atoms): 1,735 to 3,000 s each on 16 vCPUs (AMD EPYC, Intel Xeon).", "r²SCAN single point with half a core hole, and its absorption at that density, in VASP, 8 runs (174 atoms): 1,748 to 3,305 s each on 16 vCPUs (AMD EPYC, Intel Xeon).", "LAK single point with a core hole, and its absorption at that density, in VASP, 8 runs (174 atoms): 2,004 to 3,463 s each on 16 vCPUs (AMD EPYC, Intel Xeon).", "LAK ground state, with core levels and field gradients, in VASP (174 atoms): 1,134 s on 16 vCPUs (Intel Xeon)."]}